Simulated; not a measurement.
{"formula": "Ge2OF4", "space_group": "Cc", "property": "Seebeck coefficient against doping and temperature", "of": {"carriers": "electrons"}, "method": {"name": "Boltzmann equation at a constant relaxation time, on HSE06's bands with spin–orbit coupling, as our own script fitted them to its levels and r²SCAN's", "program": "The DFT code and BoltzTraP2 26.3.1", "known_error": "In our only tests with gaps over 1 eV in r²SCAN, on three oxides and TiCoSb, whose gaps reach 2.2 eV, it fell short of all 14 measured coefficients, typically by a third. Our checks add no k-points between the lines that a note describes, so a value can occasionally be off by several times what they show, above all where many bands cross near an edge, as in a supercell."}, "notes": ["Each mass is that of one parabolic band with as many electrons and the same conductivity or Seebeck coefficient.", "The values without an axis are for grains of all orientations side by side. In so low a symmetry the axes are the conductivity's principal ones, which are found anew at each doping and temperature.", "While one sign of carrier conducts, the coefficient depends on how the relaxation time changes with energy, and not on its length. The second set of values has scattering in proportion to the density of states, which in doped crystals missed measurements by more, nearly always falling short, and sometimes had the wrong sign.", "The highest power factor is sought among the dopings of 10¹⁷ to 10²¹ per cm³ that give the coefficient the carriers' own sign, and leave the Fermi level within 0.5 eV of the gap.", "Doping only moves the Fermi level in the static crystal's bands, which is crude at 10²¹ per cm³. Phonon drag and polarons are left out, and whether the crystal can be so doped or so heated isn't calculated.", "The remaining notes are on the crystal's structure and ground state.", "The gap of a halide in r²SCAN+rVV10 is typically 25 to 35% too narrow, by our tests."], "caution": "The crystal's structure or ground state is in some doubt; see the notes after the results.", "values": {"net_doping_per_cm3": [1e+18, 1e+19, 1e+20, 1e+21], "seebeck_coefficient_microvolt_per_K": {"300 K": [-589, -392, -200, -50], "600 K": [-667, -468, -272, -91], "900 K": [-707, -509, -311, -121]}, "seebeck_coefficient_with_scattering_by_density_of_states_microvolt_per_K": {"300 K": [-550, -353, -166, -42], "600 K": [-636, -438, -244, -74], "900 K": [-679, -481, -284, -97]}, "seebeck_coefficient_by_axis_microvolt_per_K": {"best conducting": {"300 K": [-584, -386, -195, -46], "600 K": [-660, -462, -266, -85], "900 K": [-699, -501, -303, -113]}, "second": {"300 K": [-579, -382, -189, -56], "600 K": [-658, -460, -294, -99], "900 K": [-724, -526, -327, -129]}, "third": {"300 K": [-619, -422, -228, -51], "600 K": [-690, -492, -264, -95], "900 K": [-705, -507, -310, -129]}}, "conductivity_over_relaxation_time_1e18_per_ohm_m_s": {"300 K": [0.016, 0.16, 1.6, 14], "600 K": [0.015, 0.15, 1.5, 14], "900 K": [0.014, 0.14, 1.4, 13]}, "conductivity_over_relaxation_time_by_axis_1e18_per_ohm_m_s": {"best conducting": {"300 K": [0.026, 0.26, 2.6, 22], "600 K": [0.024, 0.24, 2.4, 21], "900 K": [0.022, 0.22, 2.2, 19]}, "second": {"300 K": [0.012, 0.12, 1.2, 12], "600 K": [0.011, 0.11, 1.1, 12], "900 K": [0.011, 0.11, 1.1, 11]}, "third": {"300 K": [0.0086, 0.087, 0.93, 9.3], "600 K": [0.01, 0.1, 1.1, 9.3], "900 K": [0.01, 0.1, 0.99, 9.1]}}, "fermi_level_above_the_conduction_band_bottom_eV": {"300 K": [-0.11, -0.05, 0.02, 0.17], "600 K": [-0.28, -0.16, -0.03, 0.16], "900 K": [-0.46, -0.29, -0.1, 0.15]}, "conductivity_mass_in_electron_masses": {"300 K": [1.8, 1.8, 1.8, 2.0], "600 K": [1.9, 1.9, 1.9, 2.0], "900 K": [2.0, 2.0, 2.0, 2.1]}, "seebeck_mass_in_electron_masses": {"300 K": [2.1, 2.1, 2.1, 1.7], "600 K": [1.9, 1.9, 1.9, 1.6], "900 K": [1.7, 1.7, 1.7, 1.5]}, "highest_power_factor_over_relaxation_time_1e10_W_per_m_K2_s": {"300 K": 6.8, "600 K": 15, "900 K": 21}, "doping_at_that_power_factor_per_cm3": {"300 K": 2e+20, "600 K": 4e+20, "900 K": 5e+20}, "seebeck_coefficient_at_that_power_factor_microvolt_per_K": {"300 K": -145, "600 K": -162, "900 K": -170}, "gap_of_these_bands_eV": 5.15}, "structure": {"cell": {"a": 5.458, "b": 18.703, "c": 5.25, "beta": 121.46}, "sites": [["Ge", "4a", 0, 0.0539, 0], ["Ge", "4a", 0.0361, 0.335, 0.6985], ["O", "4a", 0.249, 0.1264, 0.1844], ["F", "4a", 0.0463, 0.3283, 0.3803], ["F", "4a", 0.1176, 0.253, 0.8659], ["F", "4a", 0.2304, 0.0105, 0.8584], ["F", "4a", 0.3431, 0.3844, 0.9287]], "relaxed_in": "r²SCAN+rVV10", "starting_structure": "a calculated one from the Alexandria database"}, "ground_state": {"method": "r²SCAN+rVV10", "program": "dft", "energy_above_hull_meV_per_atom": 121, "magnetic_order": "none"}, "notes_on_the_results": {"notes": ["The bands are r²SCAN's, corrected by a fit to HSE06's own levels at 52 k-points. Near the edges the fit misses a point that is left out of it by about 3 meV, on average.", "The bands have a gap of 5.15 eV, against a gap of 4.34 eV in r²SCAN with spin–orbit coupling.", "Within 0.3 eV of their bottom, the conduction bands have minima at the zone-boundary point k = (0, 1, 0) (one valley). Here k is in the reciprocal axes of the conventional cell. Valleys with a barrier of under 15 meV between them count as one. Where two bands cross, the interpolation can make the crossing look like a valley.", "The sums count the calculated bands' states within 1.2 eV of the band edges, with BoltzTraP2's limit on the Fermi function's argument (fd._FD_XMAX) set to 60. For the second set, our script finds the mean squared velocity at each energy in bins of 0.005 meV, on up to eight randomly shifted k-meshes.", "BoltzTraP2 interpolated the bands from 574 k-points that symmetry leaves distinct, and misses further points near the edges by about 1 meV. The crystal's lattice planes lie up to 9.4 Å apart, so each k-point near a band edge was put on a line of 12 across the zone, at right angles to those planes. As a check, the sums were repeated with lines of half as many, and with a Fourier series that is smoother from one line to the next, each time with other random shifts. That changes the given tables of Seebeck coefficients and conductivities by 2% or less, with a coefficient's size taken as at least 86 μV/K and at most 500.", "The remaining notes are on the crystal's structure and ground state.", "The crystal's relaxation moved far from the starting structure."]}, "run_times": {"this_property": ["r²SCAN single point (14 atoms, 48 k-points): 12 s on 4 vCPUs (AMD EPYC).", "r²SCAN single point (14 atoms, 189 k-points): 11 s on 16 vCPUs (AMD EPYC).", "r²SCAN single point with band energies (14 atoms, 48 k-points, bands at 86 k-points): 13 s on 16 vCPUs (AMD EPYC).", "r²SCAN single point with band energies (14 atoms, 48 k-points, bands at 15 k-points): 17 s on 4 vCPUs (AMD EPYC).", "r²SCAN+SOC single point with band energies, 5 runs (14 atoms, 48 k-points): from 16 s (bands at 8 k-points) to 57 s (bands at 90 k-points) on 16 vCPUs (Intel Xeon), summing to 3.2 min.", "Gaussian-process model of a hybrid's correction to the bands, 4 runs: 2 s each on 4 vCPUs (Intel Xeon), summing to 8 s.", "HSE06+SOC single point with band energies, 3 runs (14 atoms, 15 k-points, light settings): from 3.3 min (bands at 13 k-points) to 4.0 min (bands at 18 k-points) on 16 vCPUs (Intel Xeon), summing to 11 min.", "r²SCAN+SOC single point with band energies, 4 runs (14 atoms, 48 k-points): from 73 s (bands at 92 k-points) to 3.4 min (bands at 93 k-points) on 16 vCPUs (Intel Xeon), summing to 9.3 min.", "BoltzTraP2, band interpolation and Boltzmann transport, 3 runs (14 atoms, 10 bands): from 16 s to 23 s (both of those: 574 irreducible k-points) on 4 vCPUs (AMD EPYC), summing to 57 s.", "BoltzTraP2, band interpolation and search for valleys (14 atoms, 10 bands, 210 irreducible k-points): 3 s on 4 vCPUs (AMD EPYC).", "Together these used 6.5 vCPU-hours."]}}